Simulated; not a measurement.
{"series": "A molecule breaks one of a surface atom's bonds (the etchant: HCOOH; the proton's relay: none; the surface: amorphous SiO₂ with 4.1 OH per nm²; the site: 1; the atom's end groups at first: (OH); the kind of bond: one to the solid; the earlier steps' gas: H₂O)", "what_changes": "the number of earlier steps on that atom", "about": "These values are gathered from the members' own records, and the series may have further members that aren't given here. A pair of members is compared in the methods that have both. The methods disagree on it if two put it in opposite orders, each by more than any stated margin, and it's otherwise too close to tell if one is within that margin. Signs are counted likewise. A percentage is null where the mean size is within the margin. Agreement between methods doesn't show that they're right.", "quantities": [{"quantity": "the barrier from the lowest earlier minimum on the surface to the saddle, in eV", "methods_and_checks": ["Plane-wave PAW DFT on slabs in VASP 6.6.1, with no zero-point terms. A learned potential proposed the structures, r²SCAN+rVV10 converged them, and any other method is a single point on those. Where 17 saddles from the same search were set against experiments, mostly for small molecules on silicon and metals, r²SCAN+rVV10's energy from the gas was off by 0.38 eV on average (70% of their mean size), and too low in 16. Against seven measured activation energies of eliminations from silanes, halodisilanes and germanes in the gas, r²SCAN+rVV10 with zero-point terms was off by 0.18 eV on average (8%), and missed our mark on the changes between like reactions (0.28 eV off, or about 100% of their mean size). On those molecules ωB97M-V (7%) and CCSD(T) (5%) met our marks. The highest step of one atom's removal didn't predict the measured activation energies of eight whole etches of Si and SiO₂, and missed our mark. Three of those, all by halogens or their atoms, had a stage for which no path to a stable product was found, and the other five were off by 0.8 eV on average (about 80%). These checks, and any counts of repeated searches, are from calculations in our DFT code, another code. The quickest 26 of 28 steps that were searched afresh in both codes had the same sort of outcome, though in one a search found only a part of the path. Their r²SCAN+rVV10 barriers and other energies differed by a mean 0.018 eV (under 2%), and by at most 0.05 eV but for two reaction energies (0.13 and 0.28 eV), whose searches probably found different products. The other 2 weren't compared. RPBE has no dispersion term, so can put a state that dispersion binds, as it does a large adsorbed molecule, far too high. The methods' agreement is therefore also counted without it. A value “on a cluster” is a hybrid's on the slab, corrected to the named method on a cluster that is cut from it, and so isn't independent of that hybrid's."], "members": [{"member": "0, (*O)₃Si(OH), bond to *O (a back bond)", "note": "Its own record lists a doubt. Its saddle is very loose, or another motion's.", "r²SCAN+rVV10": 1.38, "CCSD(T) on a cluster": 1.48, "HSE06-D3(BJ)": 1.5, "rev-vdW-DF2": 1.41, "RPBE": 1.53, "ωB97M-V on a cluster": 1.44}, {"member": "1, (*O)₂Si(OH)₂, bond to *O (a back bond)", "note": "Its own record lists a doubt.", "r²SCAN+rVV10": 1.4, "CCSD(T) on a cluster": 1.54, "HSE06-D3(BJ)": 1.49, "rev-vdW-DF2": 1.35, "RPBE": 1.61, "ωB97M-V on a cluster": 1.47}, {"member": "2, (*O)Si(OH)₃, bond to *O (a back bond)", "note": "Its own record lists a doubt. It counts from a form of the surface 0.12 eV below the prepared one.", "r²SCAN+rVV10": 1.64, "CCSD(T) on a cluster": 1.91, "HSE06-D3(BJ)": 1.82, "rev-vdW-DF2": 1.73, "RPBE": 2.33, "ωB97M-V on a cluster": 1.84}], "agreement": {"margin": 0.03, "all methods but CCSD(T) on a cluster and RPBE and ωB97M-V on a cluster": {"on_each_member's_sign": {"agree": 3, "disagree": 0}, "on_each_pair's_order": {"agree": 2, "disagree": 0, "too_close_to_tell": 1}}, "all methods": {"on_each_member's_sign": {"agree": 3, "disagree": 0}, "on_each_pair's_order": {"agree": 2, "disagree": 1}}, "HSE06-D3(BJ) against r²SCAN+rVV10": {"on_each_member's_sign": {"agree": 3, "disagree": 0}, "on_each_pair's_order": {"agree": 2, "disagree": 0, "too_close_to_tell": 1}, "mean_difference": 0.13, "mean_absolute_difference_as_percent_of_the_mean_size": 8.8, "mean_absolute_difference_in_changes_between_members_as_percent_of_their_mean_size": 34.6}, "rev-vdW-DF2 against r²SCAN+rVV10": {"on_each_member's_sign": {"agree": 3, "disagree": 0}, "on_each_pair's_order": {"agree": 2, "disagree": 0, "too_close_to_tell": 1}, "mean_difference": 0.0233, "mean_absolute_difference_as_percent_of_the_mean_size": 3.8, "mean_absolute_difference_in_changes_between_members_as_percent_of_their_mean_size": 53.8}, "CCSD(T) on a cluster against r²SCAN+rVV10": {"on_each_member's_sign": {"agree": 3, "disagree": 0}, "on_each_pair's_order": {"agree": 2, "disagree": 0, "too_close_to_tell": 1}, "mean_difference": 0.17, "mean_absolute_difference_as_percent_of_the_mean_size": 11.5, "mean_absolute_difference_in_changes_between_members_as_percent_of_their_mean_size": 65.4}, "RPBE against r²SCAN+rVV10": {"on_each_member's_sign": {"agree": 3, "disagree": 0}, "on_each_pair's_order": {"agree": 2, "disagree": 0, "too_close_to_tell": 1}, "mean_difference": 0.35, "mean_absolute_difference_as_percent_of_the_mean_size": 23.8, "mean_absolute_difference_in_changes_between_members_as_percent_of_their_mean_size": 207.7}, "ωB97M-V on a cluster against r²SCAN+rVV10": {"on_each_member's_sign": {"agree": 3, "disagree": 0}, "on_each_pair's_order": {"agree": 2, "disagree": 0, "too_close_to_tell": 1}, "mean_difference": 0.11, "mean_absolute_difference_as_percent_of_the_mean_size": 7.5, "mean_absolute_difference_in_changes_between_members_as_percent_of_their_mean_size": 53.8}}}, {"quantity": "the largest rise on the whole way from the reactants to the products, any desorption included, in eV", "methods_and_checks": ["Plane-wave PAW DFT on slabs in VASP 6.6.1, with no zero-point terms. A learned potential proposed the structures, r²SCAN+rVV10 converged them, and any other method is a single point on those. Where 17 saddles from the same search were set against experiments, mostly for small molecules on silicon and metals, r²SCAN+rVV10's energy from the gas was off by 0.38 eV on average (70% of their mean size), and too low in 16. Against seven measured activation energies of eliminations from silanes, halodisilanes and germanes in the gas, r²SCAN+rVV10 with zero-point terms was off by 0.18 eV on average (8%), and missed our mark on the changes between like reactions (0.28 eV off, or about 100% of their mean size). On those molecules ωB97M-V (7%) and CCSD(T) (5%) met our marks. The highest step of one atom's removal didn't predict the measured activation energies of eight whole etches of Si and SiO₂, and missed our mark. Three of those, all by halogens or their atoms, had a stage for which no path to a stable product was found, and the other five were off by 0.8 eV on average (about 80%). These checks, and any counts of repeated searches, are from calculations in our DFT code, another code. The quickest 26 of 28 steps that were searched afresh in both codes had the same sort of outcome, though in one a search found only a part of the path. Their r²SCAN+rVV10 barriers and other energies differed by a mean 0.018 eV (under 2%), and by at most 0.05 eV but for two reaction energies (0.13 and 0.28 eV), whose searches probably found different products. The other 2 weren't compared. RPBE has no dispersion term, so can put a state that dispersion binds, as it does a large adsorbed molecule, far too high. The methods' agreement is therefore also counted without it. A value “on a cluster” is a hybrid's on the slab, corrected to the named method on a cluster that is cut from it, and so isn't independent of that hybrid's."], "members": [{"member": "0, (*O)₃Si(OH), bond to *O (a back bond)", "note": "Its own record lists a doubt. Its saddle is very loose, or another motion's.", "r²SCAN+rVV10": 1.38, "CCSD(T) on a cluster": 1.48, "HSE06-D3(BJ)": 1.5, "rev-vdW-DF2": 1.41, "RPBE": 1.53, "ωB97M-V on a cluster": 1.44}, {"member": "1, (*O)₂Si(OH)₂, bond to *O (a back bond)", "note": "Its own record lists a doubt.", "r²SCAN+rVV10": 1.4, "CCSD(T) on a cluster": 1.54, "HSE06-D3(BJ)": 1.49, "rev-vdW-DF2": 1.35, "RPBE": 1.61, "ωB97M-V on a cluster": 1.47}, {"member": "2, (*O)Si(OH)₃, bond to *O (a back bond)", "note": "Its own record lists a doubt. It counts from a form of the surface 0.12 eV below the prepared one.", "r²SCAN+rVV10": 1.75, "CCSD(T) on a cluster": 1.91, "HSE06-D3(BJ)": 1.82, "rev-vdW-DF2": 1.73, "RPBE": 2.33, "ωB97M-V on a cluster": 1.84}], "agreement": {"margin": 0.03, "all methods but CCSD(T) on a cluster and RPBE and ωB97M-V on a cluster": {"on_each_member's_sign": {"agree": 3, "disagree": 0}, "on_each_pair's_order": {"agree": 2, "disagree": 0, "too_close_to_tell": 1}}, "all methods": {"on_each_member's_sign": {"agree": 3, "disagree": 0}, "on_each_pair's_order": {"agree": 2, "disagree": 1}}, "HSE06-D3(BJ) against r²SCAN+rVV10": {"on_each_member's_sign": {"agree": 3, "disagree": 0}, "on_each_pair's_order": {"agree": 2, "disagree": 0, "too_close_to_tell": 1}, "mean_difference": 0.0933, "mean_absolute_difference_as_percent_of_the_mean_size": 6.2, "mean_absolute_difference_in_changes_between_members_as_percent_of_their_mean_size": 13.5}, "rev-vdW-DF2 against r²SCAN+rVV10": {"on_each_member's_sign": {"agree": 3, "disagree": 0}, "on_each_pair's_order": {"agree": 2, "disagree": 0, "too_close_to_tell": 1}, "mean_difference": -0.0133, "mean_absolute_difference_as_percent_of_the_mean_size": 2.2, "mean_absolute_difference_in_changes_between_members_as_percent_of_their_mean_size": 21.6}, "CCSD(T) on a cluster against r²SCAN+rVV10": {"on_each_member's_sign": {"agree": 3, "disagree": 0}, "on_each_pair's_order": {"agree": 2, "disagree": 0, "too_close_to_tell": 1}, "mean_difference": 0.133, "mean_absolute_difference_as_percent_of_the_mean_size": 8.8, "mean_absolute_difference_in_changes_between_members_as_percent_of_their_mean_size": 16.2}, "RPBE against r²SCAN+rVV10": {"on_each_member's_sign": {"agree": 3, "disagree": 0}, "on_each_pair's_order": {"agree": 2, "disagree": 0, "too_close_to_tell": 1}, "mean_difference": 0.313, "mean_absolute_difference_as_percent_of_the_mean_size": 20.8, "mean_absolute_difference_in_changes_between_members_as_percent_of_their_mean_size": 116.2}, "ωB97M-V on a cluster against r²SCAN+rVV10": {"on_each_member's_sign": {"agree": 3, "disagree": 0}, "on_each_pair's_order": {"agree": 2, "disagree": 0, "too_close_to_tell": 1}, "mean_difference": 0.0733, "mean_absolute_difference_as_percent_of_the_mean_size": 4.9, "mean_absolute_difference_in_changes_between_members_as_percent_of_their_mean_size": 8.1}}}, {"quantity": "the saddle's energy from the gas, in eV", "methods_and_checks": ["Plane-wave PAW DFT on slabs in VASP 6.6.1, with no zero-point terms. A learned potential proposed the structures, r²SCAN+rVV10 converged them, and any other method is a single point on those. Where 17 saddles from the same search were set against experiments, mostly for small molecules on silicon and metals, r²SCAN+rVV10's energy from the gas was off by 0.38 eV on average (70% of their mean size), and too low in 16. Against seven measured activation energies of eliminations from silanes, halodisilanes and germanes in the gas, r²SCAN+rVV10 with zero-point terms was off by 0.18 eV on average (8%), and missed our mark on the changes between like reactions (0.28 eV off, or about 100% of their mean size). On those molecules ωB97M-V (7%) and CCSD(T) (5%) met our marks. The highest step of one atom's removal didn't predict the measured activation energies of eight whole etches of Si and SiO₂, and missed our mark. Three of those, all by halogens or their atoms, had a stage for which no path to a stable product was found, and the other five were off by 0.8 eV on average (about 80%). These checks, and any counts of repeated searches, are from calculations in our DFT code, another code. The quickest 26 of 28 steps that were searched afresh in both codes had the same sort of outcome, though in one a search found only a part of the path. Their r²SCAN+rVV10 barriers and other energies differed by a mean 0.018 eV (under 2%), and by at most 0.05 eV but for two reaction energies (0.13 and 0.28 eV), whose searches probably found different products. The other 2 weren't compared. RPBE has no dispersion term, so can put a state that dispersion binds, as it does a large adsorbed molecule, far too high. The methods' agreement is therefore also counted without it. A value “on a cluster” is a hybrid's on the slab, corrected to the named method on a cluster that is cut from it, and so isn't independent of that hybrid's."], "members": [{"member": "0, (*O)₃Si(OH), bond to *O (a back bond)", "note": "Its own record lists a doubt. Its saddle is very loose, or another motion's.", "r²SCAN+rVV10": 0.45, "CCSD(T) on a cluster": 0.58, "HSE06-D3(BJ)": 0.59, "rev-vdW-DF2": 0.54, "RPBE": 1.23, "ωB97M-V on a cluster": 0.54}, {"member": "1, (*O)₂Si(OH)₂, bond to *O (a back bond)", "note": "Its own record lists a doubt.", "r²SCAN+rVV10": 0.52, "CCSD(T) on a cluster": 0.7, "HSE06-D3(BJ)": 0.62, "rev-vdW-DF2": 0.53, "RPBE": 1.38, "ωB97M-V on a cluster": 0.63}, {"member": "2, (*O)Si(OH)₃, bond to *O (a back bond)", "note": "Its own record lists a doubt. It counts from a form of the surface 0.12 eV below the prepared one.", "r²SCAN+rVV10": 0.78, "CCSD(T) on a cluster": 1.06, "HSE06-D3(BJ)": 0.97, "rev-vdW-DF2": 0.88, "RPBE": 1.96, "ωB97M-V on a cluster": 1.0}], "agreement": {"margin": 0.03, "all methods but CCSD(T) on a cluster and RPBE and ωB97M-V on a cluster": {"on_each_member's_sign": {"agree": 3, "disagree": 0}, "on_each_pair's_order": {"agree": 2, "disagree": 0, "too_close_to_tell": 1}}, "all methods": {"on_each_member's_sign": {"agree": 3, "disagree": 0}, "on_each_pair's_order": {"agree": 2, "disagree": 0, "too_close_to_tell": 1}}, "HSE06-D3(BJ) against r²SCAN+rVV10": {"on_each_member's_sign": {"agree": 3, "disagree": 0}, "on_each_pair's_order": {"agree": 2, "disagree": 0, "too_close_to_tell": 1}, "mean_difference": 0.143, "mean_absolute_difference_as_percent_of_the_mean_size": 24.6, "mean_absolute_difference_in_changes_between_members_as_percent_of_their_mean_size": 27.3}, "rev-vdW-DF2 against r²SCAN+rVV10": {"on_each_member's_sign": {"agree": 3, "disagree": 0}, "on_each_pair's_order": {"agree": 2, "disagree": 0, "too_close_to_tell": 1}, "mean_difference": 0.0667, "mean_absolute_difference_as_percent_of_the_mean_size": 11.4, "mean_absolute_difference_in_changes_between_members_as_percent_of_their_mean_size": 27.3}, "CCSD(T) on a cluster against r²SCAN+rVV10": {"on_each_member's_sign": {"agree": 3, "disagree": 0}, "on_each_pair's_order": {"agree": 3, "disagree": 0}, "mean_difference": 0.197, "mean_absolute_difference_as_percent_of_the_mean_size": 33.7, "mean_absolute_difference_in_changes_between_members_as_percent_of_their_mean_size": 45.5}, "RPBE against r²SCAN+rVV10": {"on_each_member's_sign": {"agree": 3, "disagree": 0}, "on_each_pair's_order": {"agree": 3, "disagree": 0}, "mean_difference": 0.94, "mean_absolute_difference_as_percent_of_the_mean_size": 161.1, "mean_absolute_difference_in_changes_between_members_as_percent_of_their_mean_size": 121.2}, "ωB97M-V on a cluster against r²SCAN+rVV10": {"on_each_member's_sign": {"agree": 3, "disagree": 0}, "on_each_pair's_order": {"agree": 3, "disagree": 0}, "mean_difference": 0.14, "mean_absolute_difference_as_percent_of_the_mean_size": 24.0, "mean_absolute_difference_in_changes_between_members_as_percent_of_their_mean_size": 39.4}}}, {"quantity": "the adsorption energy, in eV", "methods_and_checks": ["Plane-wave PAW DFT on slabs in VASP 6.6.1, with no zero-point terms. A learned potential proposed the structures, r²SCAN+rVV10 converged them, and any other method is a single point on those. Where 17 saddles from the same search were set against experiments, mostly for small molecules on silicon and metals, r²SCAN+rVV10's energy from the gas was off by 0.38 eV on average (70% of their mean size), and too low in 16. Against seven measured activation energies of eliminations from silanes, halodisilanes and germanes in the gas, r²SCAN+rVV10 with zero-point terms was off by 0.18 eV on average (8%), and missed our mark on the changes between like reactions (0.28 eV off, or about 100% of their mean size). On those molecules ωB97M-V (7%) and CCSD(T) (5%) met our marks. The highest step of one atom's removal didn't predict the measured activation energies of eight whole etches of Si and SiO₂, and missed our mark. Three of those, all by halogens or their atoms, had a stage for which no path to a stable product was found, and the other five were off by 0.8 eV on average (about 80%). These checks, and any counts of repeated searches, are from calculations in our DFT code, another code. The quickest 26 of 28 steps that were searched afresh in both codes had the same sort of outcome, though in one a search found only a part of the path. Their r²SCAN+rVV10 barriers and other energies differed by a mean 0.018 eV (under 2%), and by at most 0.05 eV but for two reaction energies (0.13 and 0.28 eV), whose searches probably found different products. The other 2 weren't compared. RPBE has no dispersion term, so can put a state that dispersion binds, as it does a large adsorbed molecule, far too high. The methods' agreement is therefore also counted without it. A value “on a cluster” is a hybrid's on the slab, corrected to the named method on a cluster that is cut from it, and so isn't independent of that hybrid's."], "members": [{"member": "0, (*O)₃Si(OH), bond to *O (a back bond)", "note": "Its own record lists a doubt.", "r²SCAN+rVV10": -0.93, "CCSD(T) on a cluster": -0.9, "HSE06-D3(BJ)": -0.91, "rev-vdW-DF2": -0.87, "RPBE": -0.3, "ωB97M-V on a cluster": -0.9}, {"member": "1, (*O)₂Si(OH)₂, bond to *O (a back bond)", "note": "Its own record lists a doubt.", "r²SCAN+rVV10": -0.89, "CCSD(T) on a cluster": -0.84, "HSE06-D3(BJ)": -0.87, "rev-vdW-DF2": -0.81, "RPBE": -0.22, "ωB97M-V on a cluster": -0.84}, {"member": "2, (*O)Si(OH)₃, bond to *O (a back bond)", "note": "Its own record lists a doubt. It counts from a form of the surface 0.12 eV below the prepared one.", "r²SCAN+rVV10": -0.86, "CCSD(T) on a cluster": -0.85, "HSE06-D3(BJ)": -0.85, "rev-vdW-DF2": -0.86, "RPBE": -0.38, "ωB97M-V on a cluster": -0.84}], "agreement": {"margin": 0.03, "all methods but CCSD(T) on a cluster and RPBE and ωB97M-V on a cluster": {"on_each_member's_sign": {"agree": 3, "disagree": 0}, "on_each_pair's_order": {"agree": 1, "disagree": 0, "too_close_to_tell": 2}}, "all methods": {"on_each_member's_sign": {"agree": 3, "disagree": 0}, "on_each_pair's_order": {"agree": 1, "disagree": 1, "too_close_to_tell": 1}}, "HSE06-D3(BJ) against r²SCAN+rVV10": {"on_each_member's_sign": {"agree": 3, "disagree": 0}, "on_each_pair's_order": {"agree": 2, "disagree": 0, "too_close_to_tell": 1}, "mean_difference": 0.0167, "mean_absolute_difference_as_percent_of_the_mean_size": 1.9, "mean_absolute_difference_in_changes_between_members_as_percent_of_their_mean_size": 14.3}, "rev-vdW-DF2 against r²SCAN+rVV10": {"on_each_member's_sign": {"agree": 3, "disagree": 0}, "on_each_pair's_order": {"agree": 1, "disagree": 0, "too_close_to_tell": 2}, "mean_difference": 0.0467, "mean_absolute_difference_as_percent_of_the_mean_size": 5.2, "mean_absolute_difference_in_changes_between_members_as_percent_of_their_mean_size": 114.3}, "CCSD(T) on a cluster against r²SCAN+rVV10": {"on_each_member's_sign": {"agree": 3, "disagree": 0}, "on_each_pair's_order": {"agree": 2, "disagree": 0, "too_close_to_tell": 1}, "mean_difference": 0.03, "mean_absolute_difference_as_percent_of_the_mean_size": 3.4, "mean_absolute_difference_in_changes_between_members_as_percent_of_their_mean_size": 57.1}, "RPBE against r²SCAN+rVV10": {"on_each_member's_sign": {"agree": 3, "disagree": 0}, "on_each_pair's_order": {"agree": 1, "disagree": 1, "too_close_to_tell": 1}, "mean_difference": 0.593, "mean_absolute_difference_as_percent_of_the_mean_size": 66.4, "mean_absolute_difference_in_changes_between_members_as_percent_of_their_mean_size": 271.4}, "ωB97M-V on a cluster against r²SCAN+rVV10": {"on_each_member's_sign": {"agree": 3, "disagree": 0}, "on_each_pair's_order": {"agree": 2, "disagree": 0, "too_close_to_tell": 1}, "mean_difference": 0.0333, "mean_absolute_difference_as_percent_of_the_mean_size": 3.7, "mean_absolute_difference_in_changes_between_members_as_percent_of_their_mean_size": 42.9}}}, {"quantity": "the reaction energy, in eV", "methods_and_checks": ["Plane-wave PAW DFT on slabs in VASP 6.6.1, with no zero-point terms. A learned potential proposed the structures, r²SCAN+rVV10 converged them, and any other method is a single point on those. Where 17 saddles from the same search were set against experiments, mostly for small molecules on silicon and metals, r²SCAN+rVV10's energy from the gas was off by 0.38 eV on average (70% of their mean size), and too low in 16. Against seven measured activation energies of eliminations from silanes, halodisilanes and germanes in the gas, r²SCAN+rVV10 with zero-point terms was off by 0.18 eV on average (8%), and missed our mark on the changes between like reactions (0.28 eV off, or about 100% of their mean size). On those molecules ωB97M-V (7%) and CCSD(T) (5%) met our marks. The highest step of one atom's removal didn't predict the measured activation energies of eight whole etches of Si and SiO₂, and missed our mark. Three of those, all by halogens or their atoms, had a stage for which no path to a stable product was found, and the other five were off by 0.8 eV on average (about 80%). These checks, and any counts of repeated searches, are from calculations in our DFT code, another code. The quickest 26 of 28 steps that were searched afresh in both codes had the same sort of outcome, though in one a search found only a part of the path. Their r²SCAN+rVV10 barriers and other energies differed by a mean 0.018 eV (under 2%), and by at most 0.05 eV but for two reaction energies (0.13 and 0.28 eV), whose searches probably found different products. The other 2 weren't compared. RPBE has no dispersion term, so can put a state that dispersion binds, as it does a large adsorbed molecule, far too high. The methods' agreement is therefore also counted without it. A value “on a cluster” is a hybrid's on the slab, corrected to the named method on a cluster that is cut from it, and so isn't independent of that hybrid's."], "members": [{"member": "0, (*O)₃Si(OH), bond to *O (a back bond)", "note": "Its own record lists a doubt. It's to the lowest product found, which is at another bond or site than the path. The path's own is +0.35 eV in r²SCAN+rVV10.", "r²SCAN+rVV10": -1.06, "HSE06-D3(BJ)": -0.98, "rev-vdW-DF2": -0.94, "RPBE": -0.32}, {"member": "1, (*O)₂Si(OH)₂, bond to *O (a back bond)", "note": "Its own record lists a doubt. It's to the lowest product found, which is at another bond or site than the path. The path's own is -0.03 eV in r²SCAN+rVV10. ", "r²SCAN+rVV10": -0.29, "HSE06-D3(BJ)": -0.26, "rev-vdW-DF2": -0.24, "RPBE": 0.45}, {"member": "2, (*O)Si(OH)₃, bond to *O (a back bond)", "note": "Its own record lists a doubt. It counts from a form of the surface 0.12 eV below the prepared one.", "r²SCAN+rVV10": 0.89, "CCSD(T) on a cluster": 0.94, "HSE06-D3(BJ)": 0.93, "rev-vdW-DF2": 0.77, "RPBE": -0.08, "ωB97M-V on a cluster": 0.92}], "agreement": {"margin": 0.03, "all methods but RPBE and CCSD(T) on a cluster and ωB97M-V on a cluster": {"on_each_member's_sign": {"agree": 3, "disagree": 0}, "on_each_pair's_order": {"agree": 3, "disagree": 0}}, "all methods": {"on_each_member's_sign": {"agree": 1, "disagree": 2}, "on_each_pair's_order": {"agree": 2, "disagree": 1}}, "HSE06-D3(BJ) against r²SCAN+rVV10": {"on_each_member's_sign": {"agree": 3, "disagree": 0}, "on_each_pair's_order": {"agree": 3, "disagree": 0}, "mean_difference": 0.05, "mean_absolute_difference_as_percent_of_the_mean_size": 6.7, "mean_absolute_difference_in_changes_between_members_as_percent_of_their_mean_size": 2.6}, "rev-vdW-DF2 against r²SCAN+rVV10": {"on_each_member's_sign": {"agree": 3, "disagree": 0}, "on_each_pair's_order": {"agree": 3, "disagree": 0}, "mean_difference": 0.0167, "mean_absolute_difference_as_percent_of_the_mean_size": 12.9, "mean_absolute_difference_in_changes_between_members_as_percent_of_their_mean_size": 12.3}, "RPBE against r²SCAN+rVV10": {"on_each_member's_sign": {"agree": 1, "disagree": 2}, "on_each_pair's_order": {"agree": 2, "disagree": 1}, "mean_difference": 0.17, "mean_absolute_difference_as_percent_of_the_mean_size": 109.4, "mean_absolute_difference_in_changes_between_members_as_percent_of_their_mean_size": 87.7}}}]}